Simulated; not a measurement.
{"material": "Fe(110) on CoO-ended PtCoO₂(01−11) (delafossite structure)", "family": "metal films on metallic oxides", "design": {"metal": "Fe(110)", "substrate": "PtCoO2(01-11):CoO"}, "interface": "Fe(110) on CoO-ended PtCoO₂(01−11) (delafossite structure)", "metal_structure": "bcc", "model": "A clean film on a clean face, at 0 K. It is strained to a common cell with at least six of its atoms to a layer, and never to a smaller one or a multiple of that, even where the two lattices match, so it usually meets the face at many different sites. The work of adhesion is the work to part them, or twice the metal's surface energy if that is less. The contact angle follows from it by the Young–Dupré equation.", "method": "r²SCAN+rVV10 with PAW at 450 eV, in the DFT code. The learned potential PET-MAD searched for the face's reconstruction and the film's placing, and DFT relaxed the lowest that it found, with the ceramic's lower half held and the film's outer layers rigid. There is no dipole correction. Each material's crystal and surface energy, and an insulator's band edges, were calculated once beforehand, and aren't among this design's timed runs.", "check_against_measurements": {"summary": "No measurement of wetting was found for these crystals, so the values are unchecked. On insulating oxides and halides, the same method's changes were 0.73 J/m² off, against 0.84 for predicting none.", "properties": {}}, "warnings": ["This face's ending names its highest atoms, or an ionic crystal's highest cation, which needn't make up its whole outer plane.", "To fit the cell, the film is strained by over 7% in one direction, far more than a thick film would hold. The work to part is that strained film's, while the metal's surface energy, which sets the contact angle and caps the work of adhesion, is the unstrained one.", "PET-MAD has no spin and distorts iron films, so this placing is little better than random. A defect left in the film can lower the work by about 0.25 J/m².", "The pair was screened for reactions by a potential with no spin, which can miss this metal's."], "caution": "Some of these results are doubtful; see the notes after them.", "work_of_adhesion_J_per_m2": 3.14, "work_to_part_J_per_m2": 3.14, "work_to_part_before_sides_relax_J_per_m2": 4.06, "work_to_part_by_PET_MAD_J_per_m2": 3.27, "given_back_as_sides_relax_J_per_m2": {"film": 0.45, "ceramic": 0.46}, "contact_angle_degrees": 84, "metal_surface_energy_J_per_m2": 2.84, "ceramic_surface_energy_mean_of_both_faces_J_per_m2": 2.37, "first_layer_above_highest_ceramic_atom_angstrom": 1.16, "first_layer_to_nearest_ceramic_atom": {"Fe–Co": {"least_angstrom": 2.18, "mean_angstrom": 2.84, "film_atoms": 18, "film_atoms_near_the_least": 4, "near_means_within_angstrom": 0.35}, "Fe–O": {"least_angstrom": 1.92, "mean_angstrom": 2.7, "film_atoms": 18, "film_atoms_near_the_least": 7, "near_means_within_angstrom": 0.35}, "Fe–Pt": {"least_angstrom": 2.4, "mean_angstrom": 3.21, "film_atoms": 18, "film_atoms_near_the_least": 6, "near_means_within_angstrom": 0.35}}, "in_the_top_angstrom_of_a_cell_of_the_bare_face": "2 Co, 3 O and 1 Pt", "area_angstrom2": 100.8, "film_principal_strains": [0.078, -0.0984], "angle_as_laid_between_film_shortest_in_plane_bond_and_face_shortest_repeat_degrees": 25.3, "k_mesh": [5, 2, 1], "crystals": ["PtCoO₂ is indexed in R-3m, with a = 2.811 Å, c = 17.763 Å, as DFT relaxed it. It started from the Materials Project's entry mp-19210, which PET-MAD relaxed first."], "structure_relaxed_by_PET_MAD": {"cell_angstrom": [[0.439, 5.606, 0.0], [-17.765, 2.803, 0.0], [0.0, 0.0, 26.496]], "elements": ["Co", "Co", "O", "O", "Pt", "Pt", "O", "O", "Co", "Co", "O", "O", "Pt", "Pt", "O", "O", "Co", "Co", "O", "O", "Pt", "Pt", "O", "O", "Co", "Co", "O", "O", "Pt", "Pt", "O", "O", "Co", "Co", "O", "O", "Pt", "Pt", "O", "O", "Co", "Co", "O", "O", "Pt", "Pt", "O", "O", "Co", "Co", "O", "O", "Pt", "Pt", "O", "O", "Co", "Co", "O", "O", "Pt", "Pt", "O", "O", "Co", "Co", "O", "O", "Pt", "Pt", "O", "O", "Co", "Co", "O", "O", "Pt", "Pt", "O", "O", "Co", "Co", "O", "O", "Pt", "Pt", "O", "O", "Fe", "Fe", "Fe", "Fe", "Fe", "Fe", "Fe", "Fe", "Fe", "Fe", "Fe", "Fe", "Fe", "Fe", "Fe", "Fe", "Fe", "Fe", "Fe", "Fe", "Fe", "Fe", "Fe", "Fe", "Fe", "Fe", "Fe", "Fe", "Fe", "Fe", "Fe", "Fe", "Fe", "Fe", "Fe", "Fe", "Fe", "Fe", "Fe", "Fe", "Fe", "Fe", "Fe", "Fe", "Fe", "Fe", "Fe", "Fe", "Fe", "Fe", "Fe", "Fe", "Fe", "Fe", "Fe", "Fe", "Fe", "Fe", "Fe", "Fe", "Fe", "Fe", "Fe", "Fe", "Fe", "Fe", "Fe", "Fe", "Fe", "Fe", "Fe", "Fe"], "positions_angstrom": [[-8.21, 6.423, 14.202], [-9.986, 3.614, 14.155], [-3.576, 1.75, 13.831], [-3.32, 4.572, 13.926], [-5.54, 1.952, 13.534], [-5.278, 4.79, 13.591], [-7.515, 2.176, 13.517], [-7.241, 4.943, 13.483], [-2.142, 5.866, 13.343], [-2.388, 3.061, 13.348], [-15.092, 6.676, 13.396], [-15.334, 3.866, 13.474], [-17.045, 6.886, 12.981], [-17.289, 4.083, 13.082], [-1.445, 1.569, 12.665], [-1.218, 4.355, 12.67], [-14.339, 2.411, 12.783], [-14.175, 5.207, 12.752], [-9.059, 6.405, 12.488], [-9.324, 3.607, 12.433], [-11.053, 6.483, 12.273], [-11.299, 3.705, 12.09], [-13.014, 6.545, 12.006], [-13.261, 3.769, 11.96], [-8.33, 2.132, 11.799], [-8.107, 4.905, 11.796], [-2.963, 5.889, 11.56], [-3.178, 3.097, 11.565], [-4.942, 6.062, 11.268], [-5.158, 3.272, 11.27], [-6.939, 6.23, 11.1], [-7.156, 3.426, 11.091], [-2.226, 1.602, 10.925], [-2.003, 4.404, 10.928], [-15.112, 2.556, 10.916], [-14.893, 5.36, 10.902], [-17.068, 2.731, 10.586], [-16.85, 5.524, 10.567], [-0.839, 5.718, 10.268], [-1.059, 2.912, 10.265], [-13.726, 6.691, 10.192], [-13.959, 3.887, 10.179], [-9.052, 2.124, 10.04], [-8.832, 4.93, 10.043], [-11.038, 2.275, 9.75], [-10.818, 5.078, 9.75], [-13.007, 2.43, 9.48], [-12.787, 5.232, 9.48], [-7.674, 6.242, 9.348], [-7.894, 3.439, 9.348], [-3.0, 1.645, 9.217], [-2.78, 4.448, 9.217], [-4.97, 1.8, 8.974], [-4.75, 4.602, 8.974], [-6.936, 1.954, 8.698], [-6.716, 4.756, 8.698], [-1.615, 5.766, 8.533], [-1.835, 2.964, 8.533], [-14.471, 6.774, 8.41], [-14.691, 3.971, 8.41], [-16.448, 6.929, 8.209], [-16.667, 4.126, 8.209], [-0.876, 1.478, 7.899], [-0.656, 4.281, 7.899], [-13.736, 2.486, 7.626], [-13.516, 5.288, 7.626], [-8.399, 6.299, 7.599], [-8.619, 3.496, 7.599], [-10.42, 6.457, 7.448], [-10.639, 3.654, 7.448], [-12.31, 6.604, 7.067], [-12.529, 3.801, 7.067], [-7.585, 2.005, 6.96], [-7.365, 4.808, 6.96], [-2.328, 5.822, 6.787], [-2.547, 3.019, 6.787], [-4.332, 5.98, 6.63], [-4.552, 3.178, 6.63], [-6.264, 6.132, 6.308], [-6.484, 3.329, 6.308], [-1.513, 1.528, 6.148], [-1.293, 4.331, 6.148], [-14.582, 2.552, 6.06], [-14.363, 5.354, 6.06], [-16.44, 2.698, 5.924], [-16.221, 5.501, 5.924], [-0.187, 5.654, 5.5], [-0.406, 2.851, 5.5], [-17.012, 10.903, 15.476], [-18.431, 9.195, 15.224], [-19.416, 6.664, 15.596], [-20.455, 10.234, 15.601], [-21.459, 7.957, 15.641], [-22.468, 11.648, 15.637], [-23.403, 9.509, 15.731], [-24.81, 7.681, 15.383], [-25.271, 11.121, 15.392], [-27.618, 10.137, 15.385], [-27.17, 7.785, 15.571], [-29.301, 10.892, 14.3], [-29.49, 8.731, 15.399], [-30.565, 12.718, 15.165], [-31.168, 10.457, 15.454], [-32.798, 8.856, 15.161], [-32.97, 12.088, 15.363], [-17.026, 7.541, 15.381], [-15.93, 5.161, 17.217], [-17.001, 9.075, 17.134], [-17.871, 6.766, 17.319], [-18.792, 10.566, 17.172], [-19.786, 8.387, 17.15], [-21.164, 6.347, 17.213], [-21.804, 9.716, 17.31], [-23.159, 7.749, 17.224], [-23.755, 11.134, 17.309], [-25.318, 9.372, 16.949], [-25.858, 7.126, 17.299], [-26.96, 11.165, 17.229], [-27.837, 8.885, 17.377], [-28.888, 12.683, 17.096], [-29.62, 10.34, 17.186], [-31.237, 8.675, 17.02], [-31.462, 11.96, 17.214], [-33.041, 10.287, 17.018], [-17.272, 10.563, 18.977], [-18.429, 8.539, 18.977], [-19.587, 6.514, 18.977], [-20.306, 10.096, 18.977], [-21.464, 8.072, 18.977], [-22.182, 11.653, 18.977], [-23.34, 9.629, 18.977], [-24.498, 7.604, 18.977], [-25.216, 11.186, 18.977], [-26.374, 9.162, 18.977], [-27.532, 7.137, 18.977], [-28.25, 10.719, 18.977], [-29.408, 8.694, 18.977], [-30.126, 12.276, 18.977], [-31.284, 10.252, 18.977], [-32.442, 8.227, 18.977], [-33.16, 11.809, 18.977], [-16.553, 6.982, 18.977], [-16.194, 5.191, 20.996], [-16.912, 8.772, 20.996], [-18.07, 6.748, 20.996], [-18.789, 10.329, 20.996], [-19.946, 8.305, 20.996], [-21.104, 6.281, 20.996], [-21.823, 9.862, 20.996], [-22.98, 7.838, 20.996], [-23.699, 11.419, 20.996], [-24.857, 9.395, 20.996], [-26.014, 7.371, 20.996], [-26.733, 10.952, 20.996], [-27.891, 8.928, 20.996], [-28.609, 12.509, 20.996], [-29.767, 10.485, 20.996], [-30.925, 8.461, 20.996], [-31.643, 12.042, 20.996], [-32.801, 10.018, 20.996]]}, "structure_relaxed_by_DFT": {"cell_angstrom": [[0.439, 5.606, 0.0], [-17.765, 2.803, 0.0], [0.0, 0.0, 26.496]], "elements": ["Co", "Co", "O", "O", "Pt", "Pt", "O", "O", "Co", "Co", "O", "O", "Pt", "Pt", "O", "O", "Co", "Co", "O", "O", "Pt", "Pt", "O", "O", "Co", "Co", "O", "O", "Pt", "Pt", "O", "O", "Co", "Co", "O", "O", "Pt", "Pt", "O", "O", "Co", "Co", "O", "O", "Pt", "Pt", "O", "O", "Co", "Co", "O", "O", "Pt", "Pt", "O", "O", "Co", "Co", "O", "O", "Pt", "Pt", "O", "O", "Co", "Co", "O", "O", "Pt", "Pt", "O", "O", "Co", "Co", "O", "O", "Pt", "Pt", "O", "O", "Co", "Co", "O", "O", "Pt", "Pt", "O", "O", "Fe", "Fe", "Fe", "Fe", "Fe", "Fe", "Fe", "Fe", "Fe", "Fe", "Fe", "Fe", "Fe", "Fe", "Fe", "Fe", "Fe", "Fe", "Fe", "Fe", "Fe", "Fe", "Fe", "Fe", "Fe", "Fe", "Fe", "Fe", "Fe", "Fe", "Fe", "Fe", "Fe", "Fe", "Fe", "Fe", "Fe", "Fe", "Fe", "Fe", "Fe", "Fe", "Fe", "Fe", "Fe", "Fe", "Fe", "Fe", "Fe", "Fe", "Fe", "Fe", "Fe", "Fe", "Fe", "Fe", "Fe", "Fe", "Fe", "Fe", "Fe", "Fe", "Fe", "Fe", "Fe", "Fe", "Fe", "Fe", "Fe", "Fe", "Fe", "Fe"], "positions_angstrom": [[-8.696, 6.369, 14.346], [-10.216, 3.983, 14.093], [-3.595, 1.77, 13.964], [-3.348, 4.546, 13.954], [-5.619, 1.959, 13.617], [-5.337, 4.785, 13.637], [-7.618, 2.073, 13.56], [-7.328, 4.905, 13.58], [-2.156, 5.867, 13.391], [-2.383, 3.05, 13.372], [-15.056, 6.712, 13.62], [-15.292, 3.924, 13.502], [-17.057, 6.926, 13.106], [-17.264, 4.126, 13.072], [-1.456, 1.562, 12.683], [-1.235, 4.366, 12.688], [-14.379, 2.439, 12.77], [-14.155, 5.251, 12.751], [-9.089, 6.371, 12.419], [-9.346, 3.607, 12.379], [-11.058, 6.423, 12.129], [-11.309, 3.702, 11.957], [-13.052, 6.576, 11.952], [-13.295, 3.795, 11.912], [-8.349, 2.108, 11.817], [-8.107, 4.896, 11.815], [-2.968, 5.9, 11.603], [-3.196, 3.098, 11.587], [-4.944, 6.073, 11.312], [-5.172, 3.27, 11.304], [-6.935, 6.221, 11.113], [-7.159, 3.411, 11.11], [-2.237, 1.606, 10.948], [-2.017, 4.409, 10.949], [-15.138, 2.565, 10.872], [-14.926, 5.38, 10.854], [-17.083, 2.736, 10.584], [-16.867, 5.546, 10.578], [-0.853, 5.721, 10.282], [-1.078, 2.92, 10.281], [-13.752, 6.698, 10.174], [-13.986, 3.897, 10.166], [-9.059, 2.124, 10.038], [-8.836, 4.928, 10.042], [-11.038, 2.275, 9.75], [-10.818, 5.078, 9.75], [-13.007, 2.43, 9.48], [-12.787, 5.232, 9.48], [-7.674, 6.242, 9.348], [-7.894, 3.439, 9.348], [-3.0, 1.645, 9.217], [-2.78, 4.448, 9.217], [-4.97, 1.8, 8.974], [-4.75, 4.602, 8.974], [-6.936, 1.954, 8.698], [-6.716, 4.756, 8.698], [-1.615, 5.766, 8.533], [-1.835, 2.964, 8.533], [-14.471, 6.774, 8.41], [-14.691, 3.971, 8.41], [-16.448, 6.929, 8.209], [-16.667, 4.126, 8.209], [-0.876, 1.478, 7.899], [-0.656, 4.281, 7.899], [-13.736, 2.486, 7.626], [-13.516, 5.288, 7.626], [-8.399, 6.299, 7.599], [-8.619, 3.496, 7.599], [-10.42, 6.457, 7.448], [-10.639, 3.654, 7.448], [-12.31, 6.604, 7.067], [-12.529, 3.801, 7.067], [-7.585, 2.005, 6.96], [-7.365, 4.808, 6.96], [-2.328, 5.822, 6.787], [-2.547, 3.019, 6.787], [-4.332, 5.98, 6.63], [-4.552, 3.178, 6.63], [-6.264, 6.132, 6.308], [-6.484, 3.329, 6.308], [-1.513, 1.528, 6.148], [-1.293, 4.331, 6.148], [-14.582, 2.552, 6.06], [-14.363, 5.354, 6.06], [-16.44, 2.698, 5.924], [-16.221, 5.501, 5.924], [-0.187, 5.654, 5.5], [-0.406, 2.851, 5.5], [-17.05, 10.806, 15.472], [-18.056, 8.696, 15.437], [-19.285, 6.687, 15.605], [-19.999, 10.203, 15.652], [-21.193, 8.107, 15.714], [-22.169, 11.727, 15.718], [-23.161, 9.467, 15.836], [-24.747, 7.694, 15.545], [-25.218, 11.036, 15.422], [-27.773, 10.813, 15.755], [-27.146, 7.528, 15.96], [-29.446, 10.794, 13.888], [-29.122, 8.905, 15.436], [-29.697, 12.457, 15.672], [-31.02, 10.542, 15.688], [-31.97, 8.451, 15.4], [-32.892, 12.104, 15.414], [-16.138, 7.157, 15.514], [-15.897, 5.376, 17.548], [-16.638, 8.967, 17.546], [-17.756, 6.918, 17.577], [-18.502, 10.504, 17.613], [-19.63, 8.449, 17.628], [-20.849, 6.417, 17.632], [-21.56, 9.969, 17.654], [-22.804, 7.929, 17.672], [-23.522, 11.502, 17.624], [-24.729, 9.519, 17.625], [-25.724, 7.492, 17.795], [-26.474, 11.16, 17.71], [-27.613, 9.149, 17.674], [-28.366, 12.725, 17.701], [-29.496, 10.678, 17.661], [-30.67, 8.668, 17.592], [-31.381, 12.256, 17.596], [-32.542, 10.222, 17.602], [-17.019, 10.732, 19.675], [-18.177, 8.708, 19.675], [-19.335, 6.683, 19.675], [-20.053, 10.265, 19.675], [-21.211, 8.24, 19.675], [-21.929, 11.822, 19.675], [-23.087, 9.798, 19.675], [-24.245, 7.773, 19.675], [-24.963, 11.355, 19.675], [-26.121, 9.33, 19.675], [-27.279, 7.306, 19.675], [-27.997, 10.888, 19.675], [-29.155, 8.863, 19.675], [-29.873, 12.444, 19.675], [-31.031, 10.42, 19.675], [-32.189, 8.396, 19.675], [-32.907, 11.977, 19.675], [-16.301, 7.15, 19.675], [-15.941, 5.36, 21.694], [-16.66, 8.941, 21.694], [-17.818, 6.917, 21.694], [-18.536, 10.498, 21.694], [-19.694, 8.474, 21.694], [-20.852, 6.45, 21.694], [-21.57, 10.031, 21.694], [-22.728, 8.007, 21.694], [-23.446, 11.588, 21.694], [-24.604, 9.564, 21.694], [-25.762, 7.54, 21.694], [-26.48, 11.121, 21.694], [-27.638, 9.097, 21.694], [-28.356, 12.678, 21.694], [-29.514, 10.654, 21.694], [-30.672, 8.63, 21.694], [-31.39, 12.211, 21.694], [-32.548, 10.187, 21.694]]}, "notes_on_the_results": {"known_limit": "There is no Hubbard U, and no spin unless the metal is a magnet, so the oxide's metal ions at the cut face may be poorly described. ", "warnings": ["The first layer's atoms have moved sideways against one another by 0.6 Å in rms, so that layer has turned or rearranged under the rest of the film, and the results are for that structure. In PET-MAD this placing takes 3.27 J/m² to part, against a median of 3.05 for all 16.", "The first layer has been pulled out of shape. For 1 of its 18 Fe, the nearest atom of the film's other layers is 3.78 Å away, against 2.54 Å as it was laid. Parting the film just behind that layer wasn't calculated.", "Some of the ceramic's atoms have moments in the joined cell, so its bare slab was relaxed with spin too, from those moments. That lowered it by 0.28 J/m², with moments that ended at up to 2.07 μB. The work to part allows for this, though only roughly, since the two cells' moments needn't be arranged alike. The ceramic's surface energy doesn't.", "Relaxed from where they part, the two sides would give 3.36 J/m². The work to part is less, since a side lies lower when it's relaxed as it was first made."]}, "run_times": ["search of a film's placings with PET-MAD (160 atoms): 249 s on 16 vCPUs (AMD EPYC).", "r²SCAN+rVV10 relaxation of a slab, 3 runs (160 atoms): 2,602 to 5,163 s each on 60 vCPUs (AMD EPYC, Intel Xeon).", "r²SCAN+rVV10 relaxation of a slab, 8 runs (72 to 88 atoms): 156 to 5,049 s each on 16 vCPUs (AMD EPYC, Intel Xeon)."]}